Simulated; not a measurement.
{"formula": "KBiW2O8", "space_group": "C2/c", "property": "refractive index and optical absorption", "method": {"name": "r²SCAN by independent particles, moved to HSE06's gap, without excitons, local fields, phonons or spin–orbit coupling", "program": "dft", "known_error": "In our tests on 54 crystals with direct gaps over 1.2 eV, it missed the refractive index measured below the gap by 3% on average, while Abbe numbers were about a quarter too high, and absorption near the edge was often only half the measured."}, "notes": ["If p, d or f levels of Bi and W form a band edge, spin–orbit coupling mixes them, which can brighten a weak or forbidden transition, though not one that parity forbids, and can shrink the spread between polarisations.", "The onsets share the error of HSE06's gap. In our tests on 25 oxides of early transition metals to which it gave 2 to 4 eV, HSE06 missed the measured gap, mostly an edge of absorption, by 0.4 eV on average, and was usually too wide.", "Coordinates of k are in the reciprocal axes of the conventional cell.", "The remaining notes are on the crystal's structure and ground state.", "With spin–orbit coupling a gap in r²SCAN is usually too narrow, so it needn't be nearer the real one than the gap without."], "caution": "Some of these results are doubtful; see the notes after them.", "structure": {"cell": {"a": 10.845, "b": 10.626, "c": 7.624, "beta": 131.11}, "sites": [["K", "4e", 0, 0.2053, 0.25], ["Bi", "4e", 0, 0.777, 0.25], ["W", "8f", 0.1945, 0.5007, 0.7342], ["O", "8f", 0.0214, 0.3941, 0.9741], ["O", "8f", 0.1301, 0.0817, 0.6863], ["O", "8f", 0.1903, 0.4308, 0.4432], ["O", "8f", 0.2244, 0.1547, 0.1341]], "relaxed_in": "r²SCAN", "starting_structure": "a calculated one from the Materials Project"}, "values": {"refractive_index_at_long_wavelengths": 2.2, "electronic_permittivity": 4.85, "refractive_index_at_589_nm": 2.28, "refractive_index_at_589_nm_by_polarisation": {"perpendicular to the ab plane": 2.25, "along a": 2.26, "along b": 2.33}, "birefringence_at_long_wavelengths": 0.068, "birefringence_at_589_nm": 0.077, "abbe_number": 21, "onset_of_direct_absorption_at_1_per_μm_eV": 3.98, "onset_above_band_gap_eV": 0.08, "onset_of_direct_absorption_at_10_per_μm_eV": 4.43, "direct_absorption_at_589_nm_per_μm": 0, "efficiency_of_an_ideal_solar_cell_0.5_μm_thick_by_direct_absorption_percent": 0.0}, "ground_state": {"method": "r²SCAN", "program": "dft", "energy_above_hull_meV_per_atom": 0, "magnetic_order": "none"}, "notes_on_the_results": {"notes": ["Every transition is moved up by 0.79 eV, which makes the least direct gap 3.98 eV, as in HSE06. The band gap in HSE06 is 3.90 eV, and without phonons nothing is absorbed between the two.", "The transition across r²SCAN's least direct gap, at the zone-boundary point k = (0.5, 0.5, 0), is weak: its Kane energy 2|p|²/m is 0.64 eV, as a mean over polarisations. The first transition at that point whose mean Kane energy is 1 eV or more lies 0.98 eV higher.", "Some polarisation reaches 1 per μm at 3.98 eV, and at 4.27 eV all of them do, a spread of 0.29 eV. The first polarisation lies at 8° from c and the last nearly perpendicular to the bc plane, 88° apart.", "Up to 11 eV, the mean ε₂, smoothed, has peaks of 7.7 at 6.1 eV and 3.9 at 9.8 eV.", "Spin–orbit coupling, which is left out, narrows the least direct gap by 0.24 eV, and may move the onsets by as much.", "The remaining notes are on the crystal's structure and ground state.", "Without spin–orbit coupling, a wide gap in r²SCAN of an oxide of Bi is typically within about 10% of the measured edge of absorption."]}, "run_times": {"this_property": ["HSE06 single point with band energies (24 atoms, 16 k-points, bands at 3 k-points): 33 s on 16 vCPUs (AMD EPYC).", "r²SCAN single point with independent-particle optics, 2 runs (24 atoms, 60 k-points): 38 s (1 k-point for the optics, 58 empty bands) and 13 min (92 empty bands) on 4 vCPUs (AMD EPYC).", "Together these used 63 vCPU-minutes."]}}